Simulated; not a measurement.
{"formula": "Sc2CuAl8", "space_group": "P4/mmm", "property": "orbital make-up of the electronic states", "method": {"name": "r²SCAN, with Löwdin's projections of the states", "program": "our DFT code", "known_error": "In our tests on 61 crystals, our DFT code and VASP agreed within 0.05 eV on a centre and 1 point on a share nine times in ten, but another choice of orbitals often changes a share by 10 to 60% of itself, and typically moves a centre by 0.1 eV, or by 0.3 for an early metal's d and 0.7 for a metal's p."}, "notes": ["Our DFT code projects the states on free atoms' orbitals, made orthogonal by Löwdin's method, and our own script averages over energy, so counts and shares are approximate.", "A shell's centre is the mean energy of the middle 80% of its filled states, over all its element's atoms, and its marks are the means around their 10% and 90% points. Its count includes its share of the bonds, so a formally empty shell has one too.", "Energies are from the Fermi level, and states are counted down to −12 eV, or −17 for Sc 3d and Al 3p. A shell may have gaps between its marks, so its centre is a mean and needn't be a level. Weight in a distant band can pull a mark far out, and the centre too.", "Densities of states are of both spins, and are converged to about 5%, except beside narrow peaks and in dips. Those at the Fermi level are averaged over about 0.1 eV, so beside a steep edge they take in its tail.", "The rest of the states lies in shells that aren't named, such as most elements' outer s, or in no orbital, as between the atoms. Most metals' empty p shells aren't projected on, so their neighbours' counts and shares take in part of that weight.", "The d shell of Sc is wide enough to take in part of the neighbours' states, so its weight in the filled states and at the Fermi level can be too high."], "structure": {"cell": {"a": 4.136, "c": 10.759}, "sites": [["Sc", "2g", 0, 0, 0.3138], ["Cu", "1a", 0, 0, 0], ["Al", "2e", 0, 0.5, 0.5], ["Al", "2h", 0.5, 0.5, 0.309], ["Al", "4i", 0, 0.5, 0.1281]], "relaxed_in": "r²SCAN", "starting_structure": "a calculated one from the Alexandria database"}, "values": {"filled_shells": {"Sc 3d": {"electrons_per_atom": 2.2, "centre_eV": -2.22, "lower_mark_eV": -5.5, "upper_mark_eV": -0.4}, "Cu 3d": {"electrons_per_atom": 9.7, "centre_eV": -4.84, "lower_mark_eV": -5.6, "upper_mark_eV": -3.8}, "Al 3p": {"electrons_per_atom": 2.2, "centre_eV": -3.83, "lower_mark_eV": -7.9, "upper_mark_eV": -1.0}}, "states_at_the_fermi_level_per_eV_per_atom": 0.36, "mean_states_per_eV_per_atom_in_ranges_from_the_fermi_level": {"−1.5 to 0 eV": 0.3, "−0.3 to 0 eV": 0.33, "0 to 0.3 eV": 0.32, "0 to 1.5 eV": 0.44}, "shares_at_the_fermi_level_percent": {"Al 3p": 48, "Sc 3d": 30, "Cu 3d": 3, "the rest": 19}, "states_at_the_fermi_level_per_eV_per_atom_of_its_element": {"Sc 3d": 0.59, "Cu 3d": 0.11, "Al 3p": 0.24}}, "ground_state": {"method": "r²SCAN", "program": "our DFT code", "energy_above_hull_meV_per_atom": 34, "magnetic_order": "none"}, "notes_on_the_results": {"notes": ["Within 1.5 eV of the Fermi level the density of states, per eV and atom and averaged over about 0.1 eV, is highest (0.60) at +1.30 eV. Within 1.5 eV of the Fermi level it is lowest (0.25) at −0.70 eV."]}, "run_times": {"this_property": ["Our DFT code, r²SCAN single point with density of states (11 atoms, 324 k-points, 1,536-point k-mesh for the density of states): 12 s on 16 vCPUs (AMD EPYC)."]}}